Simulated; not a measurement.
{"formula": "RaMgPb", "space_group": "P4/nmm", "property": "band gap", "method": {"name": "HSE06, without phonons or spin–orbit coupling, but for the values that name the coupling", "program": "dft", "known_error": "In our tests HSE06 closed several narrow gaps, of up to 0.3 eV, and an optical one of 0.75 eV. A zero can also be false where the real crystal has a lower symmetry."}, "notes": ["The remaining notes are on the crystal's structure and ground state.", "Nearly all the compounds of Ra from which the hull is built are copies of like elements' compounds, so a missing competing phase is likelier than usual."], "structure": {"origin_choice": 2, "cell": {"a": 5.067, "c": 8.46}, "sites": [["Ra", "2c", 0.25, 0.25, 0.3306], ["Mg", "2a", 0.75, 0.25, 0], ["Pb", "2c", 0.25, 0.25, 0.7929]], "relaxed_in": "r²SCAN", "starting_structure": "a guess, made by putting other elements into another crystal's structure, with its cell estimated from like compounds, by learned potentials and a fit to DFT's volumes"}, "values": {"band_gap_eV": 0.0, "band_gap_with_spin_orbit_eV": 0.0}, "ground_state": {"method": "r²SCAN", "program": "dft", "energy_above_hull_meV_per_atom": 0, "band_gap_eV": 0.0, "band_gap_with_spin_orbit_eV": 0.0, "magnetic_order": "none"}, "notes_on_the_results": {"notes": ["The valence and conduction bands overlap, by at least 0.42 eV.", "When HSE06 is made self-consistent with spin–orbit coupling, any gap is still under 0.05 eV.", "The remaining notes are on the crystal's structure and ground state.", "Spin–orbit coupling takes the ground state's density of states at the Fermi level from 0.08 to 0.06 per eV per atom."]}, "run_times": {"this_property": ["HSE06 single point with band energies (6 atoms, 64 k-points, bands at 8 k-points): 26 s on 16 vCPUs (Intel Xeon).", "HSE06+SOC single point with band energies (6 atoms, 64 k-points, bands at 3 k-points): 66 min on 32 vCPUs (Intel Xeon).", "Together these used 35 vCPU-hours."]}}